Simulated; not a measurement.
{"formula": "MnI2", "space_group": "P-3m1", "property": "relaxed structure and ground state", "method": {"name": "RPBE", "program": "dft", "in_general": "The crystal is relaxed with density functional theory in a plane-wave PAW code, using RPBE, a GGA functional, with spin. DFT starts from a learned potential's guess (PET-MAD or PET-OMat) where that lies near the starting structure, and from the starting structure too where the guess goes far. A few collinear magnetic orders are tried wherever a moment survives, and the relaxation keeps the starting symmetry unless such an order lowers it. All this is at 0 K, for perfectly ordered crystals, without zero-point energy, spin–orbit coupling, a Hubbard U or long-range dispersion forces.", "caveats": ["Spin–orbit coupling, which is left out, may narrow this gap. In our tests on 207 iodides, pooled over methods from PBE and r²SCAN to hybrids and G₀W₀, it took 0.2 eV off the gap in the median, and up to 0.5."]}, "caution": "Some of these results are doubtful; see the notes after them.", "structure": {"cell": {"a": 4.241, "c": 8.663}, "sites": [["Mn", "1a", 0, 0, 0], ["I", "2d", "1/3", "2/3", 0.1911]], "relaxed_in": "RPBE", "starting_structure": "a calculated one from the Materials Project", "before_relaxation": {"space_group": "P-3m1", "cell": {"a": 4.169, "c": 7.146}, "sites": [["Mn", "1a", 0, 0, 0], ["I", "2d", "1/3", "2/3", 0.2309]]}}, "values": {"volume_Å3_per_atom": 44.99, "density_g_per_cm3": 3.8, "formation_energy_eV_per_atom": -0.521, "band_gap_eV": 1.86, "least_direct_gap_eV": 1.87, "magnetic_order": "antiferromagnetic", "net_spin_moment_μB_per_formula_unit": 0.0, "largest_atomic_spin_moment_μB": 4.49}, "measured": ["Measured at an unlisted temperature: a = 4.160 Å and c = 6.820 Å (Wyckoff, Crystal Structures, volume 1, 1963; COD 9009110). The relaxed volume is 32.0% larger. Only the cell is compared, since that entry's coordinates are uncertain."], "notes_on_the_results": {"notes": ["Relaxed MnI₂: space group P-3m1, 3 atoms in the primitive cell, 44.99 Å³ per atom, 3.80 g/cm³", "Neighbours: Mn has 6 I at 2.96 Å [MnI₆ octahedron]. I has 3 Mn at 2.96 Å.", "The strongest bonds, judged by their lengths, form layers, and the shortest contact between those is I–I at 5.89 Å.", "Formation energy: −0.521 eV per atom, from α-Mn (space group I-43m, taken as ferrimagnetic, unlike the real metal) and solid I₂ (space group Cmce).", "Magnetism: antiferromagnetic, with no net moment. Spins are opposed in 2/3 of the Mn–Mn pairs at 4.24 Å. The moments within atomic spheres, whose radii are about 0.4 of each atom's shortest bond and so grow with it, are Mn ±4.49 μB.", "This is the lowest state found from nine collinear starts. On the structure relaxed from parallel spins, rougher runs with fewer k-points give the states these energies in meV per Mn, by the share of Mn–Mn pairs that are opposed: this order (2/3 at 4.25 Å, 1/3 at 7.36 Å and all at 8.66 Å), −9.4; 2/3 at 4.25 Å, 2/3 at 7.36 Å and none at 8.66 Å, −7.9; 2/3 at 4.25 Å, 2/3 at 7.36 Å and all at 8.66 Å, −7.9; none at 4.25 Å, none at 7.36 Å and all at 8.66 Å, −0.2; parallel, 0. With each relaxed and with the full k-points, this state lies 9.8 meV per Mn below parallel spins.", "By our own fit to the orders' energies, the Mn–Mn pairs at 4.25 Å favour opposed spins, yet this order has 1/3 of them parallel. So a non-collinear order, which this search leaves out, may be lower.", "This order strains the crystal by up to 0.2% and shifts atoms by up to 0.01 Å, which is averaged out in the structure above.", "Band gap (RPBE): 1.86 eV, indirect. The least direct gap is 1.87 eV. That is in the zone of the magnetic cell, which is 4 times as large as the crystal's primitive cell and folds its bands. Spin–orbit coupling, which is left out, may narrow this gap. In our tests on 207 iodides, pooled over methods from PBE and r²SCAN to hybrids and G₀W₀, it took 0.2 eV off the gap in the median, and up to 0.5."], "on_the_method": {"caveats": ["By our own fit to the orders' energies, the Mn–Mn pairs at 4.25 Å favour opposed spins, yet this order has 1/3 of them parallel. So a non-collinear order, which this search leaves out, may be lower.", "Its layers, chains or molecules are all but unbound in this functional, so its volume probably depends on where the relaxation stopped."]}}, "run_times": {"this_calculation": ["RPBE single point, 13 runs (spin-polarised): from 3 s (3 atoms, 72 k-points, light settings) to 19 s (12 atoms, 48 k-points, light settings) on 4 vCPUs, summing to 63 s.", "RPBE relaxation, 4 runs (3 atoms, spin-polarised): from 8 s (81 k-points, 3 steps) to 19 s (576 k-points, 3 steps) on 4 vCPUs, summing to 46 s.", "RPBE relaxation, 2 runs (spin-polarised): 24 s (6 atoms, 288 k-points, 7 steps) and 29 s (12 atoms, 144 k-points, 4 steps) on 16 vCPUs.", "RPBE single point with band energies, 3 runs (12 atoms, 144 k-points, spin-polarised): from 14 s (bands at 22 k-points) to 21 s (bands at 60 k-points) on 16 vCPUs, summing to 51 s.", "Together these used 35 vCPU-minutes."]}}